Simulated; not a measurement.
{"formula": "Ca3RhCu", "space_group": "Pmmn", "property": "orbital make-up of the electronic states", "method": {"name": "r²SCAN, with Löwdin's projections of the states", "program": "our DFT code", "known_error": "In our tests on 61 crystals, our DFT code and VASP agreed within 0.05 eV on a centre and 1 point on a share nine times in ten, but another choice of orbitals often changes a share by 10 to 60% of itself, and typically moves a centre by 0.1 eV, or by 0.3 for an early metal's d and 0.7 for a metal's p."}, "notes": ["Our DFT code projects the states on free atoms' orbitals, made orthogonal by Löwdin's method, and our own script averages over energy, so counts and shares are approximate.", "A shell's centre is the mean energy of the middle 80% of its filled states, over all its element's atoms, and its marks are the means around their 10% and 90% points. Its count includes its share of the bonds, so a formally empty shell has one too.", "Energies are from the Fermi level, and states are counted down to −12 eV. A shell may have gaps between its marks, so its centre is a mean and needn't be a level. Weight in a distant band can pull a mark far out, and the centre too.", "Densities of states are of both spins, and are converged to about 5%, except beside narrow peaks and in dips. Those at the Fermi level are averaged over about 0.1 eV, so beside a steep edge they take in its tail.", "The empty d shell of Ca is projected on for the shares, and not for the counts.", "The d shell of Ca is wide enough to take in part of the neighbours' states, so its weight at the Fermi level can be too high."], "caution": "Some of these results are doubtful; see the notes after them.", "values": {"filled_shells": {"Rh 4d": {"electrons_per_atom": 9.0, "centre_eV": -1.82, "lower_mark_eV": -2.9, "upper_mark_eV": -1.2}, "Cu 3d": {"electrons_per_atom": 9.9, "centre_eV": -2.92, "lower_mark_eV": -3.2, "upper_mark_eV": -2.1}}, "states_at_the_fermi_level_per_eV_per_atom": 0.43, "mean_states_per_eV_per_atom_in_ranges_from_the_fermi_level": {"−1.5 to 0 eV": 0.59, "−0.3 to 0 eV": 0.45, "0 to 0.3 eV": 0.44, "0 to 1.5 eV": 0.66}, "shares_at_the_fermi_level_percent": {"Ca 3d": 41, "Rh 4d": 14, "Cu 3d": 4, "the rest": 42}, "states_at_the_fermi_level_per_eV_per_atom_of_its_element": {"Ca 3d": 0.29, "Rh 4d": 0.3, "Cu 3d": 0.08}}, "structure": {"origin_choice": 2, "cell": {"a": 4.247, "b": 9.18, "c": 6.466}, "sites": [["Ca", "2a", 0.25, 0.25, 0.2488], ["Ca", "4e", 0.25, 0.0554, 0.7258], ["Rh", "2b", 0.25, 0.75, 0.4482], ["Cu", "2b", 0.25, 0.75, 0.0688]], "relaxed_in": "r²SCAN", "starting_structure": "a calculated one from the Alexandria database"}, "ground_state": {"method": "r²SCAN", "program": "our DFT code", "energy_above_hull_meV_per_atom": 48, "magnetic_order": "none"}, "notes_on_the_results": {"notes": ["Within 1.5 eV of the Fermi level the density of states, per eV and atom and averaged over about 0.1 eV, is highest (2.64) at the lower end of that range. Within 1.5 eV of the Fermi level it is lowest (0.36) at −0.85 eV.", "The rest of the states lies in shells that aren't named, such as most elements' outer s, or in no orbital, as between the atoms. At the Fermi level it is so large that the named shells are a poor description. Most metals' empty p shells aren't projected on, so their neighbours' counts and shares take in part of that weight."]}, "run_times": {"this_property": ["Our DFT code, r²SCAN single point with density of states, 2 runs (10 atoms, 216 k-points, 1,120-point k-mesh for the density of states): 26 to 29 s each on 16 vCPUs (AMD EPYC).", "Of these, the runs added for the analysis of the shells (methods run: r²SCAN) used 7.7 vCPU-minutes.", "Of these, the runs added for the analysis of the Fermi level (methods run: r²SCAN) used 6.9 vCPU-minutes.", "A calculation may also rest on runs that weren't added for it."]}}